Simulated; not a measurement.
{"formula": "CeRu2Si2", "space_group": "I4/mmm", "property": "relaxed structure and ground state", "method": {"name": "PBE0", "program": "dft", "in_general": "The crystal is relaxed with density functional theory in a plane-wave PAW code, using PBE0, a hybrid functional with a quarter of exact exchange, with spin. DFT starts from a learned potential's guess (PET-MAD or PET-OMat) where that lies near the starting structure, and from the starting structure too where the guess goes far. A few collinear magnetic orders are tried wherever a moment survives, and the relaxation keeps the starting symmetry unless such an order lowers it. All this is at 0 K, for perfectly ordered crystals, without zero-point energy, spin–orbit coupling, a Hubbard U or long-range dispersion forces. Here r²SCAN relaxes each crystal first and searches its magnetic orders. PBE0 then relaxes it again on a coarser k-mesh, and its energy is corrected to the usual mesh by the change that r²SCAN shows between the two. In HSE06, where we tested it, that leaves an error of about 2 meV per atom in an insulator, and up to 20 in a metal. Where both functionals give a crystal no moments and a gap of over 0.15 eV, and r²SCAN shows that the coarser mesh displaces its structure, that is corrected in the same way.", "caveats": ["Elemental Ce has several states of the f electrons in PBE0, and we haven't checked that the lowest is found. So a formation energy is less sure than usual."]}, "notes": ["Ce's 4f electrons are in the valence. Functionals often place such levels poorly, and we haven't tested PBE0 on them.", "Elemental Ce has several states of the f electrons in PBE0, and we haven't checked that the lowest is found. So a formation energy is less sure than usual."], "structure": {"cell": {"a": 4.208, "c": 9.789}, "sites": [["Ce", "2a", 0, 0, 0], ["Ru", "4d", 0, 0.5, 0.25], ["Si", "4e", 0, 0, 0.3586]], "relaxed_in": "PBE0", "starting_structure": "a measured one from the Crystallography Open Database", "before_relaxation": {"space_group": "I4/mmm", "cell": {"a": 4.185, "c": 9.794}, "sites": [["Ce", "2a", 0, 0, 0], ["Ru", "4d", 0, 0.5, 0.25], ["Si", "4e", 0, 0, 0.3684]]}}, "values": {"volume_Å3_per_atom": 17.33, "density_g_per_cm3": 7.64, "formation_energy_eV_per_atom": -1.1, "band_gap_eV": 0.0, "magnetic_order": "antiferromagnetic", "net_spin_moment_μB_per_formula_unit": 0.0, "largest_atomic_spin_moment_μB": 0.97}, "measured": ["Measured at an unlisted temperature: a = 4.185 Å and c = 9.794 Å (Lejay et al., Journal of Crystal Growth 130, 238, 1993; COD 1527725). The relaxed volume is 1.1% larger. In the measured cell, the relaxed fractional coordinates put every atom within 0.10 Å of its measured place. One Si atom's nearest Si in the measured crystal lies at 2.58 Å, and in the relaxed one those two lie 2.77 Å apart. Either the calculation or the measurement may be at fault, since published coordinates are often much less sure than the cell."], "notes_on_the_results": {"notes": ["Relaxed CeRu₂Si₂: space group I4/mmm, 5 atoms in the primitive cell, 17.33 Å³ per atom, 7.64 g/cm³", "Neighbours: Ce has 8 Ru at 3.23 Å and 10 Si (8 at 3.28 and 2 at 3.51 Å). Ru has 4 Si at 2.36 Å, 4 Ru at 2.98 Å and 4 Ce at 3.23 Å. Si has 4 Ru at 2.36 Å, 1 Si at 2.77 Å and 5 Ce (4 at 3.28 and 1 at 3.51 Å).", "Formation energy: −1.100 eV per atom, from double hcp Ce (space group P6_3/mmc, ferromagnetic in the lowest state that our search found in PBE0; PBE0 puts this form 16 meV per atom lower than fcc Ce), hcp Ru (space group P6_3/mmc) and Si (space group Fd-3m).", "Magnetism: undecided, since PBE0 can't rank its best parallel and opposed orders. The results here are for the one that is antiferromagnetic, with no net moment. Spins are opposed in all of the Ce–Ce pairs at 4.21 Å and in half at 5.73 Å. The spins form alternating (110) layers, 3.0 Å apart. The moments within atomic spheres, whose radii are about 0.4 of each atom's shortest bond and so grow with it, are Ce ±0.97 μB. r²SCAN searched the magnetic orders from six collinear starts, and its best with opposed spins was then relaxed in PBE0, as were parallel spins. In PBE0 it lies 2.0 meV per Ce below them, give or take 250 on these k-meshes, which is too little to rank them. The order that can't be ranked against this one has a net moment. In r²SCAN itself, the best order with opposed spins lies 17.2 meV per Ce above parallel spins.", "PBE0 began from r²SCAN's result, and ran on a coarser k-mesh. r²SCAN doesn't end in one state on that mesh and on the usual one, so it can't correct the energy for that mesh, which may leave it off by up to 50 meV per atom.", "r²SCAN had relaxed the crystal to 17.15 Å³ per atom.", "Band gap (PBE0): none, so it is a metal."]}, "run_times": {"this_calculation": ["r²SCAN single point, 14 runs: from 6 s (5 atoms, 400 k-points, light settings) to 2.1 min (5 atoms, 12×12×12 k-mesh, spin-polarised) on 4 vCPUs (AMD EPYC), summing to 9.9 min.", "r²SCAN single point, 5 runs (spin-polarised): from 24 s (10 atoms, 256 k-points, light settings) to 8.6 min (20 atoms, 432 k-points) on 16 vCPUs (AMD EPYC), summing to 13 min.", "r²SCAN relaxation (5 atoms, 512 k-points, spin-polarised, 7 steps): 1.7 min on 4 vCPUs (AMD EPYC).", "PBE0 single point, 4 runs (spin-polarised): from 3.2 min (5 atoms, 6×6×6 k-mesh) to 10 min (10 atoms, 108 k-points) on 16 vCPUs (AMD EPYC), summing to 28 min.", "PBEsol+U single point, 4 runs (spin-polarised): from 4 s (5 atoms, 32 k-points) to 7 s (10 atoms, 3×3×3 k-mesh) on 4 vCPUs (AMD EPYC), summing to 21 s.", "PBEsol+U search for the lowest filling of the orbitals, 2 runs (spin-polarised, light settings): 4 s (5 atoms, 32 k-points) and 14 s (10 atoms, 3×3×3 k-mesh) on 4 vCPUs (AMD EPYC).", "PBE0 relaxation, 2 runs (spin-polarised, 6 steps): 8.4 min (5 atoms, 6×6×6 k-mesh) and 53 min (10 atoms, 108 k-points) on 16 vCPUs (AMD EPYC).", "Together these used 28 vCPU-hours."]}}